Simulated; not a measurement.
{"formula": "Ca2PtO4", "space_group": "Pbca", "property": "electric field gradients and quadrupole couplings", "method": {"name": "r²SCAN", "program": "dft", "known_error": "In our tests on 74 crystals, 83 quadrupole couplings of various elements lay typically 10% from the measured ones, and within 25% four times in five, though small ones can be far off."}, "notes": ["The gradients are for atoms at rest. Vzz is the tensor's principal value of largest size. A coupling is the size of eQVzz/h, for the isotope's tabulated quadrupole moment Q (Stone, IAEA, INDC(NDS)-0833, 2021). A site's number counts its element's sites in the structure's order.", "Spin–orbit coupling is left out, which can move the gradients at and beside Pt. In our tests it moved some heavy elements' by next to nothing, and Bi's in Bi₂Se₃ by over half.", "The remaining notes are on the crystal's structure and ground state.", "In our tests on compounds of Rh, Ir, Pd, Pt or Au with oxygen or a halogen, the gap in r²SCAN was typically 30 to 50% narrower than HSE06's, which may itself be too wide."], "caution": "Some of these results are doubtful; see the notes after them.", "values": {"sites": {"Ca": {"Vzz_1e21_V_per_m2": -2.24, "asymmetry": 0.83, "isotope": "43Ca", "quadrupole_coupling_size_MHz": 2.21, "highest_NQR_line_MHz": 0.438}, "Pt": {"Vzz_1e21_V_per_m2": null}, "O1": {"Vzz_1e21_V_per_m2": 12.2, "asymmetry": 0.04, "Vzz_axis": "towards a neighbouring Pt", "isotope": "17O", "quadrupole_coupling_size_MHz": 7.52, "highest_NQR_line_MHz": 2.26}, "O2": {"Vzz_1e21_V_per_m2": 15.6, "asymmetry": 0.55, "Vzz_axis": "at 18° to its shortest bond (to Pt)", "isotope": "17O", "quadrupole_coupling_size_MHz": 9.66, "highest_NQR_line_MHz": 2.75}}}, "structure": {"cell": {"a": 5.168, "b": 5.68, "c": 12.088}, "sites": [["Ca", "8c", -0.0039, 0.0764, 0.3471], ["Pt", "4a", 0, 0, 0], ["O", "8c", 0.0659, 0.0164, 0.8339], ["O", "8c", 0.181, 0.1937, 0.5357]], "relaxed_in": "r²SCAN", "starting_structure": "a calculated one from the Alexandria database"}, "ground_state": {"method": "r²SCAN", "program": "dft", "energy_above_hull_meV_per_atom": 36, "magnetic_order": "none"}, "notes_on_the_results": {"notes": ["In 10²¹ V/m², Vzz comes out as −14.2 (asymmetry 0.23) at Pt. That isn't given as a value, since it's what is left of large parts that cancel, on which our codes have disagreed.", "By Löwdin's projections, O1's p orbital along the axis of Vzz holds 1.48 electrons, and the two across it 1.77 each on average; O2's p orbital along the axis of Vzz holds 1.42 electrons, and the two across it 1.77 each on average. These counts move charge from anions to cations, so they compare only between sites with like neighbours, and to about 0.03 electron. In our tests such counts followed large changes of a gradient, but not always those of about 10%.", "Where the asymmetry is near 1, Vzz's sign and axis say little.", "The remaining notes are on the crystal's structure and ground state.", "The crystal lies 36 meV per atom above another structure of this formula, one from OQMD in space group Pbam."]}, "run_times": {"this_property": ["r²SCAN single point with electric field gradients (28 atoms, 147 k-points): 8 s on 16 vCPUs (AMD EPYC).", "r²SCAN single point (28 atoms, 147 k-points): 9 s on 16 vCPUs (AMD EPYC).", "Together these used 4.5 vCPU-minutes."]}}